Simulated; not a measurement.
{"formula": "Ti2Co3Ge2", "space_group": "R3m", "property": "magnetic moments under pressure", "method": {"name": "r²SCAN, from cells of slightly less and more volume with the shape and atoms relaxed, at 0 K", "program": "dft", "known_error": "In our tests of r²SCAN on three strongly magnetic metals, the net moment's fall with pressure was within 12% of the measured one in two of them, but three times too small in YFe₂, and in 29 crystals whose d ln m/d ln V was 1 or more, another meta-GGA found no magnetic order in half, and typically differed by a factor of two in the rest."}, "notes": ["The remaining notes are on the crystal's structure and ground state.", "r²SCAN puts the magnetic metals Cr, Fe and Co too low in energy beside many of their compounds, so one that has been made can seem unstable, most of all where that element is among its competing phases.", "r²SCAN can give a metal moments that are too large, or that the real one lacks, and can choose the wrong order."], "caution": "Some of these results are doubtful; see the notes after them.", "structure": {"cell": {"a": 4.026, "c": 19.64}, "sites": [["Ti", "3a", 0, 0, 0], ["Ti", "3a", 0, 0, 0.4886], ["Co", "3a", 0, 0, 0.122], ["Co", "3a", 0, 0, 0.6168], ["Co", "3a", 0, 0, 0.8714], ["Ge", "3a", 0, 0, 0.249], ["Ge", "3a", 0, 0, 0.7421]], "relaxed_in": "r²SCAN", "starting_structure": "a guess, made by putting other elements into another crystal's structure, and relaxing or resizing it with learned potentials"}, "values": {"log_moment_slope_with_log_volume": 2.41, "hydrostatic_bulk_modulus_GPa": 184}, "ground_state": {"method": "r²SCAN", "program": "dft", "energy_above_hull_meV_per_atom": 15, "magnetic_order": "ferromagnetic"}, "notes_on_the_results": {"notes": ["With 2% less and more volume (steps of 0.02 in ln V), and the shape and atoms relaxed, in the same magnetic order, the pressure changes by +3.85 and −3.51 GPa, which is a bulk modulus of 184 GPa. Each 1% of volume changes a by 0.32% and c by 0.35%.", "The integral of the spin density's size, which is 0.33 μB per atom, changes by −4.61% when squeezed and by +5.01% when stretched, so d ln m/d ln V is 2.41. The net moment doesn't change.", "Its elastic constants didn't settle whether the structure is mechanically stable, and these results are for it with its symmetry kept."]}, "run_times": {"this_property": ["r²SCAN relaxation in a fixed cell, 7 runs (7 atoms, 864 k-points, spin-polarised): from 19 s (2 steps) to 46 s (4 steps) on 16 vCPUs (AMD EPYC), summing to 3.6 min."]}}